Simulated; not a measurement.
{"material": "amorphous Al₄₉La₃₄Ba₁₇ oxide", "nominal_atomic_percent": {"Al": 20.29, "Ba": 7.04, "La": 14.08, "O": 58.59}, "how_its_cells_were_made": "The learned potential PET-MAD-S 1.6 cooled 6 melts of about 99 atoms (starting temperature 3800 to 4300 K) at 83 to 95 K/ps, with its pressure corrected to DFT's, to 45% of their starting temperature, and then to 300 K in a few ps. VASP, in r²SCAN+rVV10 without spin, then relaxed each glass's atoms and volume at 0 K. Springs kept the hot anions from pairing. So fast a quench leaves more disorder than a real glass has, and the composition may really crystallise or unmix.", "cell": "Number 3 of 6. One cell's values scatter about the glass's.", "atoms_in_the_cell": {"Al": 20, "Ba": 7, "La": 14, "O": 58}, "structure": {"method": "A learned potential's quench, last relaxed in r²SCAN+rVV10 by our DFT code.", "cubic_cell_side_angstrom": 11.419, "positions_angstrom": {"Al": [[10.42, 9.39, 0.78], [6.97, 2.79, 3.76], [1.7, 5.13, 3.26], [7.17, 4.67, 7.48], [11.42, 7.7, 3.57], [2.65, 1.05, 11.18], [11.2, 0.79, 1.14], [5.22, 1.98, 7.9], [5.48, 7.33, 6.52], [1.2, 3.61, 0.45], [4.67, 0.97, 5.22], [3.15, 7.67, 4.48], [2.51, 2.77, 9.03], [6.89, 5.68, 10.77], [5.19, 2.97, 10.69], [6.64, 0.33, 9.83], [5.73, 9.57, 4.42], [6.96, 4.66, 1.96], [4.51, 9.85, 11.35], [4.81, 7.57, 9.33]], "Ba": [[10.7, 11.32, 8.99], [7.4, 0.69, 1.39], [3.81, 4.56, 6.17], [2.22, 10.31, 2.81], [3.36, 10.35, 7.66], [10.29, 3.14, 3.17], [3.77, 2.69, 2.61]], "La": [[0.09, 8.75, 6.62], [1.45, 1.63, 5.71], [9.33, 7.04, 9.06], [7.39, 9.97, 7.34], [8.2, 6.52, 4.65], [1.64, 6.04, 9.12], [1.61, 8.98, 10.82], [3.97, 6.29, 1.0], [8.63, 1.85, 6.43], [9.28, 10.49, 3.79], [10.9, 4.26, 7.29], [9.21, 3.25, 10.46], [10.2, 6.24, 0.89], [7.02, 8.27, 1.32]], "O": [[3.08, 10.87, 0.31], [10.6, 8.24, 10.87], [3.95, 1.62, 6.71], [5.69, 7.05, 10.73], [3.07, 6.23, 3.46], [1.88, 3.82, 10.28], [6.05, 10.64, 11.1], [8.7, 4.78, 6.59], [1.92, 6.81, 11.26], [10.11, 8.26, 4.62], [4.32, 2.96, 9.07], [2.14, 4.46, 1.67], [10.5, 5.14, 9.63], [6.56, 3.0, 7.37], [10.97, 4.03, 0.75], [0.02, 6.52, 7.34], [6.19, 5.74, 6.49], [3.95, 9.04, 9.88], [2.19, 1.09, 9.49], [6.05, 6.14, 2.18], [3.82, 7.23, 6.02], [3.81, 6.3, 8.69], [1.45, 8.24, 4.47], [1.81, 3.41, 7.56], [7.8, 4.38, 3.62], [5.79, 8.22, 8.0], [3.24, 0.76, 4.23], [9.88, 2.36, 8.39], [4.44, 8.65, 1.18], [9.74, 1.53, 0.55], [11.14, 0.46, 2.87], [6.31, 3.0, 2.13], [8.19, 7.01, 11.07], [9.41, 8.88, 7.73], [5.56, 2.39, 4.68], [8.73, 6.98, 2.54], [5.56, 10.92, 5.58], [8.05, 4.69, 0.58], [0.96, 11.05, 6.65], [0.05, 10.73, 0.23], [11.38, 8.6, 2.06], [1.84, 3.77, 4.37], [8.15, 11.26, 9.14], [8.23, 1.6, 3.9], [5.61, 0.35, 8.42], [5.5, 4.56, 11.31], [4.11, 9.05, 4.02], [1.33, 8.74, 8.65], [0.12, 5.96, 3.24], [6.91, 9.96, 3.2], [6.52, 8.26, 5.38], [8.92, 11.07, 5.98], [7.47, 5.15, 9.16], [8.91, 9.91, 1.38], [4.02, 2.04, 0.17], [6.68, 1.99, 10.48], [10.69, 2.54, 5.63], [1.3, 1.77, 0.77]]}}, "density": {"method": "The volume that VASP's r²SCAN+rVV10 gave after the learned potential's quench.", "known_error": "It was 4% from the measured density (root mean square) in 45 oxide glasses and dense films.", "g_per_cm3": 4.88}, "thermal_conductivity": {"method": "Calculated by the harmonic theory of Allen and Feldman, in r²SCAN+rVV10 without spin, by our plane-wave PAW DFT code. That relaxed the cell's atoms again at its volume, to 0.003 eV/Å, and found its force constants by perturbation theory, at 500 eV and Γ. They were interpolated to 4×4×4 wavevectors, with the long-ranged forces of the Born charges. A mode's diffusivity sums its couplings to the others by the heat flux, and we gave that sum's delta function a Gaussian's standard deviation of 1.1 meV, which is four spacings of the lower half of the modes. The modes have Bose–Einstein statistics, and the structure is frozen at every temperature. Anharmonicity, the long free paths of sound waves, any electrons' heat and a film's interfaces are left out.", "known_error": "It usually reads low, and it failed its check on films. For about 55 bulk oxide glasses at room temperature, it gave a median 0.8 of the measured value, and 0.65 to 1.1 for eight in ten. About a quarter of those were measured as diffusivities, which we multiplied by our own heat capacities. For 19 oxide and nitride films the median was 0.8 too, but that range was 0.5 to 1.6, and it predicted the changes between one laboratory's films no better than assuming none. In–Zn and In–Ga–Zn oxides read 0.45 to 0.75, and no oxide of Hf or Zr could be checked. Other temperatures are nearly unchecked, and the cold values can be much lower still, as Si₃N₄'s was at 100 K.", "at_300_k_w_per_m_k": 0.744, "along_x_y_and_z_at_300_k_w_per_m_k": [0.647, 0.84, 0.746], "by_temperature_w_per_m_k": {"100 K": 0.383, "150 K": 0.528, "200 K": 0.628, "250 K": 0.696, "300 K": 0.744, "400 K": 0.804, "500 K": 0.837, "600 K": 0.857}}, "dielectric_response": {"method": "Perturbation theory in r²SCAN+rVV10 by our DFT code, on a shifted 2×2×2 mesh, with the ions' part from the harmonic modes at Γ. One soft mode can dominate that part in a cell.", "known_error": "These weren't themselves checked against measurements. In 356 oxide cells both constants were a median 2% above those of a method in VASP, whose static constant erred by about 25% against measured oxides. That one was 1.6 to 1.8 times too high for five of nine films with much La or Zr, and only 0.4 to 0.6 of the four highest measured constants, those of Nb₂O₅, SrTa₂O₆, LaLuO₃ and a bismuth borate.", "electronic_dielectric_constant": 3.43, "static_dielectric_constant": 16.5, "mean_born_charges_e": {"Al": 2.62, "Ba": 2.68, "La": 3.92, "O": -2.17}}, "run_times": ["r²SCAN+rVV10 relaxation, perturbation theory with a field and Allen–Feldman sums in our DFT code (99 atoms): 518 s on 16 vCPUs (AMD EPYC)."]}